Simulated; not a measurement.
{"material": "amorphous La₃₆Ti₃₅Al₂₉ oxide", "family": "amorphous high-κ oxides", "design": {"base": "Al", "second": "Ti", "second_percent": 35, "third": "La", "third_percent": 36, "fourth": null, "fourth_percent": 0, "nitrogen": 0}, "nominal_atomic_percent": {"Al": 10.84, "La": 13.46, "O": 62.62, "Ti": 13.08}, "method": "One cell of this glass, which learned potentials quenched from the melt and DFT then relaxed. One cell's values scatter about the glass's. Springs kept the hot anions from pairing. So fast a quench leaves more disorder than a real glass has, and the composition may really crystallise or unmix. VASP then calculated the cells in r²SCAN+rVV10 at one k-point, without spin. A cell counts as relaxed if no force is over 0.15 eV/Å. A learned potential proposes how the ions follow a strain or a field, and directions in which it slides are pinned. That can leave one cell's modulus a fifth too high. The moduli are Voigt's averages, an upper bound. Neighbours are counted within 1.32 times the cation's usual distance to its three nearest anions, and their means are over the cations. The mean bond length averages each kind of bond's median. The formation energy is from the elements' crystals and molecules, whose runs had their own cutoff and k-meshes, with no correction. The electrons' responses are plain r²SCAN's. The spectrum is of independent electrons on a finer mesh, with the empty bands raised by HSE06's shift. Tauc's line is fitted where α is 30,000 to 200,000 per cm, and no gap is given where it ends well below the cells' lowest transitions. The index is at 633 nm, from ε∞ in a finite field, with that spectrum's dispersion.", "check_against_measurements": {"summary": "Against measurements on dense films and bulk glasses of oxides and oxynitrides, this method's mean error, and its root-mean-square error in a change, were: density 1% low and 5% (45 cases); Young's modulus 18% low and 21% (29 cases); index 1% high and 3% (34 cases); dielectric constant κ 3% low and 37% (76 cases); Tauc gap 13% low and 23% (31 cases, and 1 with no value). Over amorphous materials of all sorts, they were 1% high and 2% for 50 bond lengths, and 1% high and 13% for 53 coordination numbers. No formation energy or thermal conductivity was compared.", "properties": {"density": {"bar": "met", "least_change_taken_as_resolved": "12%"}, "Young's modulus": {"bar": "missed, with an error in a change of 21% (23% among films), against a bar of 11% and 64% for predicting no change", "least_change_taken_as_resolved": "26%"}, "refractive index": {"bar": "missed, with an error in a change of 4.1% among films, against a bar of 3.5% and 19% for predicting no change", "least_change_taken_as_resolved": "7%"}, "dielectric constant κ": {"bar": "missed, with an error in a change of 37% (45% among films), against a bar of 15% and 90% for predicting no change", "least_change_taken_as_resolved": "57%"}, "Tauc gap": {"bar": "missed, with an error in a change of 23%, against a bar of 9% and 39% for predicting no change", "least_change_taken_as_resolved": "26%"}, "mean bond length": {"bar": "missed, with an error in a change of 2.7% among films, against a bar of 2% and 22% for predicting no change", "least_change_taken_as_resolved": "4%"}, "mean coordination number": {"bar": "missed, with an error in a change of 13% (15% among films), against a bar of 10% and 69% for predicting no change", "least_change_taken_as_resolved": "17%"}}}, "known_limit": "In the comparison with measurements, five of nine films with much La or Zr had a calculated κ of 1.6 to 1.8 times the measured one, though two of LaLuO₃ had a third too little. So a rise in κ that comes from adding either may not be real.", "atoms_in_the_cell": {"Al": 11, "La": 13, "O": 62, "Ti": 13}, "density_g_per_cm3": 4.801, "youngs_modulus_gpa": 115.279, "mean_coordination": 6.0, "mean_bond_length_angstrom": 2.174, "formation_energy_ev_per_atom": -3.497, "static_dielectric_constant": 21.222, "refractive_index": 2.052, "tauc_gap_ev": 4.455, "bulk_modulus_gpa": 110.751, "shear_modulus_gpa": 43.452, "electronic_dielectric_constant": 4.059, "hse06_gap_between_levels_at_gamma_ev": 4.321, "failures": [], "structure_from_the_learned_potential": {"cubic_cell_side_angstrom": 10.88, "positions_angstrom": {"Al": [[10.822, 0.039, 5.865], [5.674, 8.862, 5.595], [10.339, 8.302, 4.136], [2.203, 6.392, 3.827], [8.889, 8.217, 6.491], [4.919, 0.71, 4.997], [1.162, 7.665, 9.989], [2.37, 0.883, 6.68], [4.732, 7.624, 2.565], [2.595, 8.889, 1.186], [5.368, 9.912, 0.617]], "La": [[2.024, 5.508, 6.949], [4.299, 3.799, 3.954], [7.448, 6.682, 3.793], [7.43, 0.806, 7.204], [4.125, 3.043, 8.469], [10.579, 2.709, 8.142], [8.514, 3.92, 1.775], [0.191, 3.182, 4.34], [1.797, 4.036, 0.164], [7.975, 0.201, 3.265], [8.253, 8.59, 0.823], [5.529, 5.969, 10.61], [3.464, 8.864, 7.891]], "O": [[9.999, 0.139, 1.577], [7.142, 4.147, 10.778], [6.111, 4.781, 8.462], [5.409, 7.226, 8.569], [8.714, 10.463, 10.199], [2.77, 0.51, 8.39], [10.806, 4.514, 6.449], [0.036, 6.052, 10.364], [7.163, 5.263, 5.993], [8.969, 8.745, 3.092], [3.588, 3.171, 1.831], [8.618, 2.04, 9.252], [4.31, 0.391, 0.507], [4.33, 8.462, 0.937], [2.069, 4.775, 4.566], [9.107, 6.386, 1.65], [7.904, 7.122, 9.73], [10.383, 0.747, 4.265], [7.953, 1.731, 1.183], [2.059, 7.125, 8.58], [6.576, 4.384, 3.483], [5.677, 8.153, 3.956], [10.286, 2.846, 0.249], [9.673, 6.887, 7.487], [1.938, 10.559, 1.373], [6.274, 9.285, 10.106], [8.952, 4.677, 8.553], [7.126, 7.9, 6.294], [3.731, 6.14, 2.948], [0.919, 1.769, 6.242], [0.541, 6.975, 3.322], [3.09, 8.616, 2.98], [1.458, 7.52, 0.884], [1.772, 3.743, 8.513], [6.68, 9.988, 1.746], [8.534, 2.462, 3.672], [3.814, 4.616, 10.148], [2.15, 7.509, 5.295], [6.274, 6.932, 1.74], [0.835, 9.523, 3.703], [9.421, 7.026, 5.16], [2.333, 9.216, 10.126], [9.92, 0.384, 7.395], [0.273, 0.454, 9.731], [9.14, 4.702, 4.449], [0.311, 4.648, 2.047], [8.5, 2.935, 6.474], [4.297, 1.1, 3.36], [2.388, 1.884, 10.79], [1.627, 10.219, 6.16], [5.677, 9.725, 7.536], [4.3, 4.73, 6.581], [4.624, 7.38, 6.285], [6.446, 10.554, 5.167], [3.797, 1.642, 6.08], [1.525, 1.75, 2.798], [10.497, 8.455, 9.564], [4.043, 9.895, 5.38], [9.945, 9.352, 5.619], [6.208, 2.161, 8.559], [6.128, 2.2, 5.139], [8.414, 9.288, 7.908]], "Ti": [[3.331, 1.389, 1.809], [6.699, 8.567, 8.52], [7.514, 3.377, 4.895], [0.01, 6.333, 1.638], [5.64, 5.958, 6.964], [9.431, 6.339, 9.203], [7.396, 3.544, 9.113], [2.481, 9.146, 4.63], [9.298, 1.341, 0.119], [2.037, 0.262, 10.138], [0.52, 0.215, 2.685], [9.873, 10.074, 8.951], [9.2, 5.327, 6.188]]}}, "structure_relaxed_by_dft": {"cubic_cell_side_angstrom": 10.873, "positions_angstrom": {"Al": [[10.825, 0.041, 5.868], [5.68, 8.862, 5.6], [10.341, 8.302, 4.138], [2.217, 6.402, 3.816], [8.894, 8.208, 6.494], [4.921, 0.707, 4.978], [1.162, 7.653, 9.988], [2.387, 0.886, 6.678], [4.742, 7.627, 2.562], [2.594, 8.872, 1.193], [5.348, 9.929, 0.607]], "La": [[2.003, 5.506, 6.932], [4.303, 3.797, 3.943], [7.449, 6.694, 3.795], [7.43, 0.8, 7.216], [4.133, 3.053, 8.453], [10.579, 2.699, 8.143], [8.522, 3.926, 1.754], [0.182, 3.183, 4.335], [1.796, 4.055, 0.158], [7.957, 0.234, 3.268], [8.229, 8.601, 0.828], [5.542, 5.964, 10.603], [3.461, 8.85, 7.876]], "O": [[9.969, 0.129, 1.575], [7.127, 4.135, 10.764], [6.115, 4.778, 8.446], [5.402, 7.22, 8.563], [8.703, 10.466, 10.167], [2.786, 0.527, 8.395], [10.793, 4.499, 6.444], [0.056, 6.031, 10.36], [7.16, 5.252, 5.997], [8.967, 8.751, 3.095], [3.567, 3.177, 1.845], [8.604, 2.031, 9.238], [4.238, 0.378, 0.466], [4.332, 8.472, 0.945], [2.075, 4.778, 4.549], [9.109, 6.391, 1.631], [7.885, 7.112, 9.733], [10.369, 0.735, 4.268], [7.938, 1.733, 1.168], [2.039, 7.127, 8.558], [6.577, 4.399, 3.481], [5.676, 8.157, 3.957], [10.267, 2.848, 0.222], [9.648, 6.871, 7.49], [1.919, 10.523, 1.4], [6.251, 9.306, 10.087], [8.954, 4.675, 8.571], [7.133, 7.892, 6.279], [3.752, 6.132, 2.946], [0.927, 1.758, 6.235], [0.546, 6.979, 3.323], [3.082, 8.578, 2.989], [1.498, 7.472, 0.885], [1.768, 3.744, 8.514], [6.658, 10.02, 1.738], [8.56, 2.486, 3.65], [3.821, 4.614, 10.153], [2.15, 7.507, 5.296], [6.29, 6.966, 1.723], [0.837, 9.513, 3.71], [9.431, 7.018, 5.161], [2.319, 9.193, 10.131], [9.918, 0.379, 7.395], [0.296, 0.417, 9.726], [9.13, 4.712, 4.443], [0.297, 4.638, 2.062], [8.485, 2.929, 6.465], [4.259, 1.071, 3.347], [2.308, 1.881, 10.842], [1.641, 10.211, 6.166], [5.674, 9.709, 7.512], [4.288, 4.738, 6.579], [4.623, 7.383, 6.277], [6.451, 10.547, 5.171], [3.821, 1.643, 6.077], [1.509, 1.744, 2.802], [10.465, 8.419, 9.597], [4.049, 9.893, 5.372], [9.962, 9.336, 5.633], [6.205, 2.158, 8.539], [6.141, 2.183, 5.07], [8.414, 9.266, 7.913]], "Ti": [[3.284, 1.399, 1.812], [6.694, 8.56, 8.523], [7.519, 3.383, 4.876], [0.018, 6.328, 1.643], [5.637, 5.956, 6.957], [9.427, 6.339, 9.22], [7.396, 3.54, 9.101], [2.487, 9.143, 4.631], [9.284, 1.333, 0.118], [2.073, 0.258, 10.139], [0.506, 0.203, 2.686], [9.887, 10.06, 8.949], [9.193, 5.324, 6.189]]}}, "run_times": ["melt and quench on the learned potential PET-MAD-S 1.6 (with VASP's single points, to correct its pressure), 6 runs (99 atoms): 4,095 to 9,598 s each on 4 vCPUs (AMD EPYC, Intel Xeon).", "r²SCAN+rVV10 relaxation in VASP, 6 runs (99 atoms): 431 to 2,386 s each on 16 vCPUs (AMD EPYC, Intel Xeon).", "r²SCAN response to a field in VASP, 4 runs (99 atoms): 2,278 to 3,212 s each on 16 vCPUs (AMD EPYC).", "r²SCAN+rVV10 force constants in VASP, 4 runs (99 atoms): 881 to 1,585 s each on 16 vCPUs (AMD EPYC).", "r²SCAN+rVV10 elastic constants in VASP, 6 runs (99 atoms): 1,432 to 3,209 s each on 16 vCPUs (AMD EPYC, Intel Xeon).", "HSE06 levels in VASP, 4 runs (99 atoms): 334 to 577 s each on 16 vCPUs (AMD EPYC).", "r²SCAN optical spectrum in VASP, 4 runs (99 atoms): 948 to 1,152 s each on 16 vCPUs (AMD EPYC, Intel Xeon)."]}